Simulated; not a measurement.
{"formula": "Fe3Cr2Sb(PO4)6", "space_group": "P1", "property": "magnetic ground state among collinear orders", "method": {"name": "r²SCAN+U (U = 2.5 eV on Fe and 1 eV on Cr)", "program": "dft", "known_error": "On oxides and halides with a U in our tests, it told rightly whether a magnet has a net moment or is an antiferromagnet in 158 of 184, missed measured ordered moments by 0.3 μB on average, and gave an order to 10 of 11 that really have none. Its competing phases and elements may have used any of our builds. Put on one zero, their energies agreed within 0.13 meV per atom in nine of ten, but about one magnetic run in fifty ended in another state."}, "notes": ["The moments are spins alone, and a site's is that within a sphere whose radius is about 0.4 of its atom's shortest bond.", "A label such as Fe1 counts that element's sites, in the structure's order.", "The values with spin–orbit coupling rest on a further run, with no atom moved and the spins started along c. All the others leave it out.", "In our tests on oxides, the gap in r²SCAN with a U missed measured ones by 0.5 eV on average, and was about as often too wide as too narrow.", "With a U, an order of the d orbitals can distort a crystal far more than it really does."], "caution": "Some of these results are doubtful; see the notes after them.", "structure": {"cell": {"a": 8.466, "b": 8.482, "c": 8.594, "alpha": 91.69, "beta": 118.26, "gamma": 119.34}, "sites": [["Fe", "1a", 0, 0, 0], ["Fe", "1a", 0.0039, 0.4998, 0.5036], ["Fe", "1a", 0.585, 0.2127, 0.7972], ["Cr", "1a", 0.2854, 0.8624, 0.1448], ["Cr", "1a", 0.2937, 0.3571, 0.649], ["Sb", "1a", 0.5815, 0.7134, 0.2933], ["P", "1a", 0.0885, 0.3968, 0.8988], ["P", "1a", 0.0885, 0.9092, 0.6869], ["P", "1a", 0.5017, 0.3098, 0.4028], ["P", "1a", 0.5043, 0.8045, 0.616], ["P", "1a", 0.7826, 0.1067, 0.1861], ["P", "1a", 0.806, 0.6055, 0.1088], ["O", "1a", 0.1061, 0.7498, 0.6369], ["O", "1a", 0.107, 0.9185, 0.8724], ["O", "1a", 0.1185, 0.2468, 0.9691], ["O", "1a", 0.1284, 0.4163, 0.7414], ["O", "1a", 0.2628, 0.1075, 0.704], ["O", "1a", 0.2721, 0.6, 0.0686], ["O", "1a", 0.3216, 0.6059, 0.5902], ["O", "1a", 0.3267, 0.1188, 0.236], ["O", "1a", 0.4616, 0.3024, 0.5598], ["O", "1a", 0.4723, 0.7872, 0.4176], ["O", "1a", 0.4776, 0.4704, 0.3349], ["O", "1a", 0.483, 0.9663, 0.6505], ["O", "1a", 0.6009, 0.9387, 0.2105], ["O", "1a", 0.6287, 0.4475, 0.9179], ["O", "1a", 0.6505, 0.1552, 0.0307], ["O", "1a", 0.6784, 0.6722, 0.1436], ["O", "1a", 0.7193, 0.84, 0.763], ["O", "1a", 0.7237, 0.3559, 0.4707], ["O", "1a", 0.8689, 0.8743, 0.5258], ["O", "1a", 0.8763, 0.367, 0.8453], ["O", "1a", 0.8914, 0.0333, 0.1409], ["O", "1a", 0.9153, 0.5463, 0.2662], ["O", "1a", 0.9546, 0.2638, 0.3782], ["O", "1a", 0.985, 0.7729, 0.0955]], "relaxed_in": "r²SCAN+U (U = 2.5 eV on Fe and 1 eV on Cr)", "starting_structure": "a calculated one from the Materials Project"}, "values": {"magnetic_order": "ferrimagnetic", "kind_of_order_is_decided_in_this_method": true, "net_moment_μB_per_formula_unit": 5.0, "magnetisation_T": 0.13, "site_moments_μB": {"Fe1": -4.0, "Fe3": 4.01, "Fe2": 4.0, "Cr2": -3.21, "Cr1": 3.21, "O15": 0.07, "O20": 0.07, "O12": 0.08, "O9": 0.05, "O5": 0.06, "O14": 0.05, "O17": -0.07, "O21": -0.07, "O3": -0.08, "O18": 0.07, "O1": 0.07, "O22": 0.07, "O24": -0.05, "O8": -0.04, "O2": -0.04, "O23": 0.05, "O4": 0.05, "O7": 0.06}, "with_spin_orbit": {"sizes_of_spin_moments_μB": {"Fe": 4.0, "Cr": 3.21}, "net_spin_moment_μB_per_formula_unit": 5.0}, "without_it_on_the_same_k_points": {"sizes_of_spin_moments_μB": {"Fe": 4.0, "Cr": 3.21}, "net_spin_moment_μB_per_formula_unit": 5.0}, "list_of_orders": [{"order": "the ground state's order (spins opposed in all of the Cr1–Fe1 pairs at 2.98 Å, all of the Fe1–Fe3 pairs at 4.38 Å, none of the Cr1–Fe3 pairs at 4.95 Å and none of the Cr2–Fe1 pairs at 4.96 Å)", "energy_meV_per_magnetic_atom": -27}, {"order": "spins opposed in all of the Cr1–Fe1 pairs at 2.98 Å, all of the Fe1–Fe3 pairs at 4.38 Å, all of the Cr1–Fe3 pairs at 4.95 Å and half of the Cr2–Fe1 pairs at 4.96 Å", "energy_meV_per_magnetic_atom": -24}, {"order": "spins opposed in all of the Cr1–Fe1 pairs at 2.98 Å, all of the Fe1–Fe3 pairs at 4.38 Å, none of the Cr1–Fe3 pairs at 4.95 Å and half of the Cr2–Fe1 pairs at 4.96 Å", "energy_meV_per_magnetic_atom": -24}, {"order": "Cr opposed to Fe (spins opposed in all of the Cr1–Fe1 pairs at 2.98 Å, none of the Fe1–Fe3 pairs at 4.38 Å, all of the Cr1–Fe3 pairs at 4.95 Å and all of the Cr2–Fe1 pairs at 4.96 Å)", "energy_meV_per_magnetic_atom": -21}, {"order": "parallel spins", "energy_meV_per_magnetic_atom": 0}]}, "ground_state": {"method": "r²SCAN+U", "program": "dft", "energy_above_hull_meV_per_atom": 91}, "notes_on_the_results": {"notes": ["By their coarse meshes of k-points, the list's energies can be several meV off.", "The crystal's relaxation began in space group R3 with 36 atoms in the primitive cell, and didn't keep that symmetry.", "Spins are opposed in all of the Cr1–Fe1 pairs at 2.96 Å and in all of the Cr2–Fe2 pairs at 3.02 Å.", "This is the lowest state found from 44 collinear starts. The list's distances and energies, per Fe or Cr atom, are from rougher runs with fewer k-points, on the structure relaxed from parallel spins. With the two compared states relaxed and with the full k-points, this state lies 28 meV per Fe or Cr atom below parallel spins. The list leaves out further states, from −24 up.", "The electrons with a U may settle in several states, and this is the lowest that a search found in this cell. The orbitals with a U have less symmetry than the starting structure, and the atoms were free to follow. A run that starts from free atoms' orbitals, with high parallel spins, ends instead in a metal. That lies 14 meV per atom above the lowest state that a search of the orbitals finds, with both on a starting guess that a learned potential had relaxed and DFT hadn't."]}}